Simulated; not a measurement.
{"formula": "BaAuZnGe2", "space_group": "I-4m2", "property": "plasma frequency and Fermi velocity", "method": {"name": "r²SCAN", "program": "The DFT code and BoltzTraP2 26.3.1", "known_error": "In our tests on 28 metals, its plasma frequencies missed the measured ones by 13% in the median and were mostly too high, most of all in the magnets Fe and FeSn, at 1.7 and 2.6 times the measured."}, "notes": ["BoltzTraP2 interpolated the bands from 1183 irreducible k-points. The sums over the Fermi surface are at 300 K, without spin–orbit coupling. The plasma frequency is Drude's, unscreened. All electrons are taken to have one mean free path λ, which isn't calculated. Correlations that make electrons heavier are left out."], "structure": {"cell": {"a": 4.535, "c": 10.772}, "sites": [["Ba", "2a", 0, 0, 0], ["Au", "2c", 0, 0.5, 0.25], ["Zn", "2d", 0, 0.5, 0.75], ["Ge", "4e", 0, 0, 0.3783]], "relaxed_in": "r²SCAN", "starting_structure": "a calculated one from the Alexandria database"}, "values": {"plasma_frequency_eV": 4.74, "rms_fermi_velocity_1e5_m_per_s": 8.09, "resistivity_times_mean_free_path_1e-16_ohm_m2": 18.5, "lowest_plasma_frequency_eV": 4.51, "highest_plasma_frequency_eV": 4.85, "resistivity_times_mean_free_path_along_best_axis_1e-16_ohm_m2": 17.7, "resistivity_times_mean_free_path_along_worst_axis_1e-16_ohm_m2": 20.2}, "ground_state": {"method": "r²SCAN", "program": "dft", "energy_above_hull_meV_per_atom": 25, "magnetic_order": "none"}, "notes_on_the_results": {"notes": ["The plasma frequency is 4.85 eV in the ab plane and 4.51 along c, with a root mean square of 4.74. On their own k-mesh, these sums have 0.29 states per eV and atom at the Fermi level.", "The resistivity times λ is 17.7 × 10⁻¹⁶ Ω m² in the ab plane and 20.2 along c, with a harmonic mean of 18.5."]}, "run_times": {"this_property": ["r²SCAN single point with band energies, 5 runs (5 atoms, 400 k-points): from 15 s (bands at 66 k-points) to 40 s (bands at 320 k-points) on 4 vCPUs (AMD EPYC), summing to 2.6 min.", "r²SCAN single point with band energies, 2 runs (5 atoms, 400 k-points): 15 s (bands at 399 k-points) and 20 s (bands at 1,183 k-points) on 16 vCPUs (AMD EPYC).", "BoltzTraP2, band interpolation and Boltzmann transport, 4 runs (5 atoms): from 8 s (3 bands, 66 irreducible k-points) to 20 s (4 bands, 1,183 irreducible k-points) on 4 vCPUs (Intel Xeon), summing to 53 s.", "Together these used 23 vCPU-minutes."]}}